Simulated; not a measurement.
{"material": "amorphous SiO₂/largely crystalline HfO₂ with an oxide layer of 75% Ta and 25% Mo", "family": "dipole layers between amorphous silica and largely crystalline hafnia", "design": {"dopant": "Mo", "codopant": "Ta", "share": 75}, "added_cations_1e14_per_cm2": {"Mo": 1.81, "Ta": 5.44}, "method": "Learned potentials made this structure. NEP89 quenched the two films, and PET-MAD relaxed them, and then, with every mass set to 25 u, melted the middle of the stack at 5000 K, held it at 3200 K for 4.5 ps, cooled it to 1400 K in 9 ps and then to 100 K, and relaxed it. r²SCAN at 500 eV (PAW, Γ point, dipole correction) then relaxed it for up to 12 steps, towards 0.12 eV/Å. Atoms tagged 0 stayed where the potentials put them, and those tagged 2 moved as one body. The undoped stacks' and crystalline oxides' values were calculated beforehand in the DFT code, with the same PAW files. A threshold shift is the vacuum step of a blank, which is the same stack with a layer of HfO₂, less this stack's.", "check_against_measurements": "This method missed its check: for six elements, differences between mean shifts were 0.32 V off, where 0.25 was allowed and predicting no change gives 0.44. That supports a large change's direction, and not its size. The other quantities are unchecked. No measured shift was compared for Mo.", "limits": "There is no silicon channel, gate metal or fixed charge, and the layer was put at the interface by hand. The potentials have no explicit long-range electrostatics. PET-MAD's energies favour large dipoles more than r²SCAN's do, so it probably exaggerates differences between layers. The slab's free faces can set its gap. The melt's height is fixed by an assumed volume for each oxide, which the added thickness mostly repeats.", "note": "This is one small glass. Its step scatters from glass to glass by 0.6 to 1.2 V, depending on the layer, so only the mean of many is a prediction. A state's shares are as the DFT code divides it among the atoms, and another division would give other shares.", "zero_of_the_shifts": "The blank only adds HfO₂ to HfO₂, which should shift nothing, yet its vacuum step lies 0.26 ± 0.05 V from that of the stack with no layer, for an unknown cause. So the zero of these shifts is unsure by about that much, and those from the blank were mostly more negative than the measured ones.", "threshold_shift_of_all_cells_V": {"mean": -0.332, "standard_error": 0.071, "cells": 123, "mean_from_the_stack_with_no_layer": -0.061}, "r2SCAN": {"vacuum_step_hafnia_less_silica_eV": -1.683, "slab_gap_eV": 2.94, "highest_filled_state_shares": {"O": 0.95, "Si": 0.0, "Hf": 0.04, "Ta": 0.01, "Mo": 0.0}, "lowest_empty_state_shares": {"O": 0.39, "Si": 0.0, "Hf": 0.03, "Ta": 0.06, "Mo": 0.53}, "threshold_shift_V": -0.174, "largest_force_left_eV_per_angstrom": 0.408, "dopants": {"Mo": {"effective_coordination_number": 3.8, "oxygen_bond_angstrom": 1.783, "share_of_its_oxygens_on_Si": 0.25, "share_of_its_oxygens_on_Hf": 0.25}, "Ta": {"effective_coordination_number": 4.66, "oxygen_bond_angstrom": 1.922, "share_of_its_oxygens_on_Si": 0.09, "share_of_its_oxygens_on_Hf": 0.59}}, "Si_O_Si_bridges": 44, "oxygens_on_one_Si": 8, "O_O_bonds": 0}, "structure_from_the_learned_potentials": {"cell_angstrom": [10.5, 10.5, 30.0], "elements": "O O Si O Si O O O O O Si Si O O O O O O O Si O O Si O O O O O Si O O O O Si O Si O Si O O Si O O O Si O O O Si O Si Si Si Si Si O O O O O O O O O Si Si Si Si O Si O Si Hf O O O Hf Hf O O O O O O Hf Hf O O O O O O O O O O O O O O O Hf Hf O O Hf Hf O O Hf Hf O O O Hf O O Hf Hf Hf O Hf O O O O O Hf O O Hf Hf O Hf O O O O Hf Hf O O Hf Hf O O O O O O O Ta O O O Ta Ta O O Mo Mo O Ta O Ta Ta O O O O O O O", "tags": "00010011011110000011101100110101000001010110010010111111110011111000000011221221212122212111122122222211211112222122112211212112221121111212111211111111111111111111111111111", "positions_angstrom": [[3.497, 2.172, 6.212], [4.709, 10.22, 8.539], [0.591, 2.062, 8.574], [7.424, 2.54, 9.338], [2.102, 1.363, 6.222], [1.678, 7.81, 5.114], [0.749, 2.183, 10.156], [2.843, 3.743, 10.659], [9.574, 1.588, 8.23], [6.384, 10.086, 10.73], [6.075, 3.375, 9.086], [0.04, 5.824, 11.832], [6.722, 2.499, 12.845], [1.025, 2.388, 5.557], [9.637, 4.157, 6.305], [4.038, 8.484, 5.766], [7.383, 0.137, 8.181], [5.687, 0.768, 6.372], [4.513, 8.499, 10.527], [4.192, 4.462, 11.147], [9.829, 6.177, 10.405], [10.448, 8.305, 8.847], [4.871, 10.03, 10.166], [8.85, 3.312, 14.107], [1.365, 6.654, 7.495], [8.922, 6.267, 7.925], [8.105, 8.142, 9.871], [2.26, 7.642, 9.76], [2.509, 8.99, 5.872], [8.308, 9.102, 12.34], [2.26, 10.498, 5.347], [4.476, 4.146, 12.721], [4.19, 7.248, 8.143], [8.236, 1.189, 9.049], [9.948, 6.637, 5.579], [6.011, 10.142, 7.513], [7.526, 5.428, 5.885], [3.836, 7.288, 9.742], [5.747, 3.474, 6.287], [4.35, 1.51, 13.339], [4.978, 2.168, 6.826], [5.303, 8.166, 15.481], [0.588, 4.264, 11.83], [4.911, 2.234, 8.469], [9.001, 5.64, 6.434], [1.095, 6.925, 12.282], [5.216, 6.1, 6.247], [1.629, 1.094, 7.77], [1.518, 3.044, 11.283], [0.963, 3.523, 7.934], [3.26, 0.821, 12.337], [9.299, 7.195, 9.242], [5.233, 2.881, 13.43], [9.232, 9.877, 13.455], [7.896, 9.481, 10.811], [4.142, 5.988, 10.634], [5.499, 3.809, 10.491], [8.994, 0.961, 13.116], [6.573, 4.87, 8.34], [2.074, 9.091, 7.425], [7.964, 4.002, 16.465], [3.944, 0.658, 10.858], [8.741, 0.292, 10.314], [2.855, 2.296, 19.426], [7.949, 1.978, 13.79], [6.244, 4.941, 6.733], [4.938, 7.596, 6.775], [1.471, 7.997, 8.42], [6.199, 8.6, 7.047], [1.042, 6.544, 5.896], [1.518, 5.007, 5.612], [0.704, 3.779, 6.331], [1.032, 6.244, 18.971], [8.924, 10.304, 18.803], [6.232, 6.503, 23.071], [9.732, 3.98, 22.881], [6.13, 8.685, 20.894], [7.982, 5.388, 23.363], [7.978, 9.267, 24.817], [8.025, 0.059, 21.238], [6.232, 3.979, 22.879], [8.088, 5.033, 21.193], [2.732, 6.503, 23.072], [4.324, 7.857, 21.062], [4.482, 5.389, 23.363], [0.98, 0.14, 23.349], [7.985, 6.828, 24.883], [2.575, 9.694, 18.648], [9.731, 1.26, 23.063], [0.981, 5.159, 21.101], [7.24, 9.348, 16.936], [7.284, 5.871, 15.067], [2.741, 6.619, 14.319], [4.479, 9.268, 24.821], [4.482, 6.827, 24.886], [2.645, 4.856, 19.052], [6.229, 9.231, 22.867], [4.48, 4.014, 24.832], [9.732, 6.506, 23.061], [4.48, 1.572, 24.878], [9.732, 9.234, 22.865], [6.233, 7.978, 24.453], [2.852, 9.326, 20.669], [0.079, 9.821, 16.993], [2.732, 9.229, 22.867], [9.919, 3.772, 20.868], [9.62, 9.374, 20.504], [0.9, 2.585, 21.16], [6.11, 2.402, 20.316], [0.981, 5.388, 23.362], [9.732, 7.976, 24.448], [0.982, 4.014, 24.834], [0.981, 1.572, 24.88], [2.282, 7.374, 19.962], [2.732, 7.977, 24.454], [2.731, 1.255, 23.061], [9.561, 1.805, 16.726], [5.704, 1.699, 16.313], [9.732, 2.722, 24.461], [6.231, 2.721, 24.459], [8.988, 2.455, 19.554], [1.879, 8.351, 13.516], [7.98, 4.014, 24.835], [0.621, 3.459, 17.873], [2.73, 3.979, 22.878], [4.455, 10.363, 21.258], [9.796, 5.054, 19.127], [4.48, 0.139, 23.347], [0.977, 6.827, 24.883], [6.231, 1.255, 23.065], [6.232, 4.297, 20.474], [2.518, 3.674, 20.808], [7.981, 1.572, 24.881], [7.221, 0.944, 19.593], [0.957, 10.018, 21.104], [2.935, 9.821, 12.785], [8.121, 8.016, 20.898], [0.98, 9.267, 24.82], [4.157, 6.43, 19.615], [7.981, 0.142, 23.348], [2.327, 9.014, 15.474], [6.238, 6.668, 20.139], [8.261, 6.479, 19.558], [2.731, 2.721, 24.457], [2.126, 1.38, 16.699], [7.516, 4.399, 18.757], [5.261, 4.962, 18.634], [7.397, 6.758, 17.691], [4.887, 5.696, 16.25], [9.325, 5.792, 12.993], [2.015, 1.889, 12.322], [2.59, 2.944, 17.678], [6.139, 9.791, 19.257], [10.024, 5.489, 15.714], [4.456, 2.77, 17.387], [8.785, 0.069, 16.736], [6.54, 5.229, 17.135], [2.498, 4.186, 16.09], [0.237, 9.376, 13.346], [8.79, 5.092, 14.609], [5.509, 8.896, 16.977], [4.351, 4.931, 21.149], [1.906, 10.03, 16.95], [8.887, 9.682, 15.033], [3.044, 5.925, 15.963], [9.231, 3.312, 17.851], [4.637, 10.482, 16.675], [10.044, 7.635, 19.372], [4.616, 7.762, 18.088], [7.208, 1.47, 17.632], [7.36, 1.25, 15.128], [1.885, 6.728, 17.229], [5.433, 3.177, 14.991]]}, "structure_after_r2SCAN": {"cell_angstrom": [10.5, 10.5, 30.0], "elements": "O O Si O Si O O O O O Si Si O O O O O O O Si O O Si O O O O O Si O O O O Si O Si O Si O O Si O O O Si O O O Si O Si Si Si Si Si O O O O O O O O O Si Si Si Si O Si O Si Hf O O O Hf Hf O O O O O O Hf Hf O O O O O O O O O O O O O O O Hf Hf O O Hf Hf O O Hf Hf O O O Hf O O Hf Hf Hf O Hf O O O O O Hf O O Hf Hf O Hf O O O O Hf Hf O O Hf Hf O O O O O O O Ta O O O Ta Ta O O Mo Mo O Ta O Ta Ta O O O O O O O", "tags": "00010011011110000011101100110101000001010110010010111111110011111000000011221221212122212111122122222211211112222122112211212112221121111212111211111111111111111111111111111", "positions_angstrom": [[3.497, 2.172, 6.212], [4.709, 10.22, 8.539], [0.591, 2.062, 8.574], [7.411, 2.531, 9.361], [2.102, 1.363, 6.222], [1.678, 7.81, 5.114], [0.764, 2.205, 10.159], [2.835, 3.815, 10.572], [9.574, 1.588, 8.23], [6.389, 10.12, 10.686], [6.07, 3.38, 9.093], [-0.118, 5.834, 11.791], [6.563, 2.689, 12.888], [1.025, 2.388, 5.557], [9.637, 4.157, 6.305], [4.038, 8.484, 5.766], [7.383, 0.137, 8.181], [5.687, 0.768, 6.372], [4.464, 8.563, 10.544], [4.174, 4.514, 11.113], [9.71, 6.126, 10.342], [10.448, 8.305, 8.847], [4.863, 10.08, 10.182], [8.689, 3.206, 14.245], [1.365, 6.654, 7.495], [8.922, 6.267, 7.925], [8.051, 8.155, 9.746], [2.261, 7.647, 9.759], [2.509, 8.99, 5.872], [8.263, 8.997, 12.208], [2.26, 10.498, 5.347], [4.342, 4.232, 12.714], [4.19, 7.248, 8.143], [8.236, 1.189, 9.049], [9.948, 6.637, 5.579], [6.011, 10.142, 7.513], [7.526, 5.428, 5.885], [3.842, 7.33, 9.74], [5.747, 3.474, 6.287], [4.274, 1.616, 13.576], [4.978, 2.168, 6.826], [4.649, 8.009, 15.211], [0.61, 4.351, 11.789], [4.911, 2.234, 8.469], [9.001, 5.64, 6.434], [0.783, 7.104, 12.147], [5.216, 6.1, 6.247], [1.629, 1.094, 7.77], [1.527, 3.128, 11.245], [0.963, 3.523, 7.934], [3.247, 0.902, 12.438], [9.277, 7.205, 9.209], [5.121, 3.078, 13.529], [8.986, 9.846, 13.385], [7.877, 9.464, 10.71], [4.175, 6.05, 10.648], [5.479, 3.829, 10.492], [8.673, 0.916, 13.08], [6.573, 4.87, 8.34], [2.074, 9.091, 7.425], [7.547, 4.089, 16.327], [4.017, 0.701, 11.002], [8.76, 0.271, 10.288], [2.191, 2.282, 19.099], [7.708, 1.966, 13.819], [6.244, 4.941, 6.733], [4.938, 7.596, 6.775], [1.471, 7.997, 8.42], [6.199, 8.6, 7.047], [1.042, 6.544, 5.896], [1.518, 5.007, 5.612], [0.704, 3.779, 6.331], [0.1, 6.109, 18.684], [8.069, 10.05, 18.588], [5.292, 6.236, 22.838], [8.792, 3.713, 22.648], [5.214, 8.448, 20.646], [7.042, 5.12, 23.13], [7.038, 9.0, 24.584], [7.044, -0.23, 20.983], [5.292, 3.711, 22.647], [7.126, 4.79, 20.944], [1.792, 6.235, 22.84], [3.418, 7.599, 20.785], [3.541, 5.121, 23.13], [0.04, -0.127, 23.116], [7.045, 6.561, 24.65], [1.908, 9.624, 18.53], [8.791, 0.992, 22.83], [0.042, 4.935, 20.925], [6.473, 9.312, 16.592], [6.8, 5.666, 14.585], [2.159, 6.575, 14.201], [3.539, 9.0, 24.588], [3.542, 6.56, 24.654], [1.697, 4.744, 18.848], [5.289, 8.964, 22.635], [3.54, 3.747, 24.6], [8.792, 6.238, 22.828], [3.54, 1.305, 24.645], [8.792, 8.967, 22.633], [5.292, 7.71, 24.221], [1.928, 9.06, 20.487], [-0.537, 9.538, 16.929], [1.792, 8.961, 22.634], [8.996, 3.551, 20.649], [8.679, 9.083, 20.318], [0.016, 2.361, 20.8], [5.256, 2.131, 20.111], [0.041, 5.121, 23.129], [8.792, 7.708, 24.216], [0.042, 3.747, 24.601], [0.041, 1.304, 24.647], [1.337, 7.193, 19.756], [1.792, 7.71, 24.221], [1.791, 0.988, 22.829], [8.825, 1.505, 16.635], [5.036, 1.397, 15.933], [8.792, 2.454, 24.228], [5.291, 2.453, 24.227], [8.082, 2.216, 19.368], [1.614, 8.426, 13.418], [7.04, 3.746, 24.603], [-0.179, 3.326, 17.571], [1.79, 3.711, 22.645], [3.585, 10.08, 21.029], [8.902, 4.818, 18.917], [3.54, -0.128, 23.115], [0.037, 6.56, 24.651], [5.291, 0.988, 22.832], [5.305, 4.03, 20.185], [1.598, 3.506, 20.55], [7.041, 1.305, 24.649], [6.332, 0.709, 19.296], [0.013, 9.758, 20.89], [2.817, 9.943, 12.924], [7.171, 7.72, 20.671], [0.04, 8.999, 24.587], [3.231, 6.196, 19.318], [7.041, -0.126, 23.115], [1.869, 8.778, 15.444], [5.288, 6.431, 19.807], [7.298, 6.228, 19.25], [1.791, 2.454, 24.225], [1.266, 1.227, 16.512], [6.589, 4.176, 18.512], [4.304, 4.685, 18.258], [6.414, 6.538, 17.372], [4.258, 5.611, 15.836], [9.168, 5.651, 12.897], [2.073, 2.029, 12.327], [1.851, 2.883, 17.352], [5.286, 9.459, 18.92], [9.395, 5.81, 15.695], [3.579, 2.409, 16.777], [8.196, -0.237, 16.569], [5.697, 4.886, 16.789], [1.877, 4.403, 16.093], [0.051, 9.561, 13.412], [8.427, 5.065, 14.501], [4.801, 8.642, 16.755], [3.44, 4.705, 20.885], [1.278, 9.885, 16.828], [8.43, 9.449, 14.854], [2.433, 6.174, 15.929], [8.463, 3.087, 17.659], [3.908, 10.208, 16.485], [9.067, 7.418, 19.121], [3.599, 7.417, 17.594], [6.296, 1.45, 17.427], [6.884, 1.107, 14.946], [1.014, 6.781, 17.103], [5.314, 3.34, 15.122]]}, "run_times": ["melt and quench of 2 cells with the learned potential PET-MAD, 64 runs (173 atoms): 2,261 to 5,002 s each on 4 vCPUs (AMD EPYC, Intel Xeon).", "r²SCAN relaxation, 128 runs (173 atoms): 143 to 1,154 s each on 16 vCPUs (AMD EPYC, Intel Xeon).", "HSE06 single point, 4 runs (173 atoms): 465 to 1,065 s each on 16 vCPUs (AMD EPYC, Intel Xeon)."]}